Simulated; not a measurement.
{"subject": "Zn₂SnO₄ with Ti on 6.25% of the Sn sites (7.7×10²⁰ cm⁻³)", "series": ["Dopants on 6.25% of the Sn sites of Zn₂SnO₄ (7.7×10²⁰ cm⁻³)", "Ti on Sn in Zn₂SnO₄"], "host": {"name": "Zn₂SnO₄", "space_group": "P4_122", "conventional_vectors_ang": {"a": [6.133, 0.0, 0.0], "b": [0.0, 6.133, 0.0], "c": [0.0, 0.0, 8.615]}, "about": "Its lattice was relaxed beforehand in our DFT code, with r²SCAN. It's an inverse spinel with its octahedral Zn and Sn ordered.", "conduction_edge_at": "Γ", "valence_edge_at": "0.56 of the way from Γ to Z"}, "cell": {"about": "One neutral dopant in a periodic cell with the undoped lattice, so the dopants form an ordered array, all of them substitutional, with no pairs, clusters or compensating defects. It doesn't show whether so much can be dissolved, or how much of it would be active in a real sample. In particular, one neutral dopant can't form a negative DX centre by taking another's electron.", "formula": "Zn32Sn15O64Ti", "nearest_dopants_apart_ang": 12.2, "vectors_ang": [[6.133, 6.133, 8.615], [6.133, -6.133, -8.615], [-6.133, 6.133, -8.615]]}, "structure": {"method": "r²SCAN in VASP 6.6.1 (our patched build), on a k-mesh of 3×3×3, through Γ, with our own optimiser. PBEsol first relaxed 6 starts with no symmetry in a cell of 56 atoms: the dopant on its site, with its neighbours moved out or in, with a bond broken in either of two ways, and shaken. r²SCAN then relaxed the lowest few there, each with the symmetry that it nearly had, and the best once more with no symmetry and a bond stretched. The lowest, and up to three others that might be lower at this concentration, were then relaxed in this cell. A form with less symmetry is taken only if it's lower by about 0.03 eV. In r²SCAN, a dopant whose valence differs from the replaced atom's began with a moment, and unless one is given lost it, or was lower without it. A hybrid's own relaxation, which wasn't run, might trap a carrier that this leaves free.", "site": "Sn site, beside 6 O", "point_group": "2", "keeps_the_site's_symmetry": true, "dopant's_move_ang": 0.1, "bonds_ang": ["O 1.877", "O 1.877", "O 1.997", "O 1.997", "O 2.130", "O 2.130"], "the_replaced_atom's_bonds_ang": ["O 2.035", "O 2.035", "O 2.080", "O 2.080", "O 2.112", "O 2.112"], "atoms_near_the_dopant_ang": ["Ti 0.000 0.000 0.000", "O 1.409 -1.240 -0.007", "O -1.409 -1.240 0.007", "O 0.104 0.242 1.980", "O -0.104 0.242 -1.980", "O 1.451 1.559 0.062", "O -1.451 1.559 -0.062", "Zn 1.658 -1.323 2.151", "Zn -1.658 -1.323 -2.151", "Zn -3.028 0.079 0.022", "Zn 3.028 0.079 -0.022", "Sn 1.597 1.732 2.107", "Sn -1.597 1.732 -2.107", "Zn -1.508 -2.904 1.091", "Zn 1.508 -2.904 -1.091", "Zn -1.497 0.224 3.204", "Zn 1.496 0.224 -3.204", "O 2.974 0.220 2.078", "O -2.974 0.220 -2.078", "O 0.150 -2.901 2.235", "O -0.150 -2.901 -2.235", "Zn -1.515 3.208 1.056", "Zn 1.515 3.208 -1.055", "O 3.134 0.231 -2.104", "O -3.134 0.231 2.104", "O 0.129 3.234 2.231", "O -0.129 3.234 -2.231"]}, "lattice_strain": {"method": "r²SCAN in VASP 6.6.1 (our patched build): the doped cell's stress, less the undoped cell's and corrected for the plane waves' cutoff and the forces left on its atoms, over the host's stiffness. This is the strain that would free the cell, to first order, averaged over the dopant's orientations. It includes the free carriers' own effect. The bands below are at the undoped lattice, and the gap's further change is the undoped host's under this strain, in r²SCAN.", "known_error": "Against measured lattices, for 17 dopants in Si, Ge, diamond, GaAs, GaSb and two oxides, the median error in the strain over the dopants' density was 0.25 Å³, or 9%, with every sign right, which passed our check. In those oxides, Nb's in SrTiO₃ was 1% too large, and Sn's in In₂O₃ 37% too small. It has no layered host.", "mean_linear_strain_percent": -0.135, "by_axis_percent": {"across c": -0.123, "along c": -0.16}, "linear_strain_over_the_dopants'_density_ang3": -1.75, "gap's_further_change_eV": 0.018}, "bands": {"method": "Each method is a self-consistent run in VASP 6.6.1 (our patched build) on the structure above, with a Gaussian smearing of 0.08 eV and no spin–orbit coupling. Our own script unfolds its orbitals by projecting them on the host's Bloch states. A doped cell's band edge is where most of the weight of the host's edge state has gone, so the dopant's own states may lie in the gap beyond it. Where the dopant splits degenerate states, an edge or valley is the mean of those that fold onto one k-point of the cell. Changes are from the same cell with no dopant, and an edge's own shift is against the mean potential at the cores of the host's atoms beyond the dopant's neighbours. A share on an atom is that of the weight within all the atoms' spheres. Carriers count as free where over half of their orbital (or 35%, if that gives a whole number of them) lies on the host's few states nearest the edge, or nearly all on its nearest dozen, and the edge itself holds some. Two filled orbitals that share one such state evenly count as one. The plane waves reach 430 eV, with the PAW files O_GW, Sn_d, Ti_sv and Zn_GW. The array folds host states near the conduction edge onto each other, and the dopant's self-consistent potential mixes them. The scattering potential is the root-mean-square matrix element between those that first become nearly level, about 1.11 eV from the edge and 0.63 Å⁻¹ apart, times the cell's volume. Where a second band is nearly level at the same wavevector, the mean includes the element with it too, which may be zero by symmetry. In the Born approximation the rate of scattering between them goes as its square. It isn't a mobility, and says nothing of scattering between other states. It's left out where the dopant mixes them strongly with further levels. Levels are from the doped cell's valence edge, and their ranges are over the k-points that were run. The dopant's own are the states with over a quarter of their weight on it, within the energies that were looked at.", "known_error": "It missed our check on the differences between one host's dopants. In our tests on F in ZnO and Al in Si, a cutoff of 620 eV with finer grids moved the meta-GGAs' change of gap, Fermi level and mass by at most 1%. For Al in 54 atoms of Si, a finer k-mesh moved HSE06's by 3%, 1% and under 1%. The array's shape matters. For 147 dopants in two shapes of cell, scaled to one concentration, r²SCAN's change of gap differed by a median of 0.012 eV (28% of it), and for one in ten by over 0.04 eV, or more than its own size.", "r²SCAN, a meta-GGA": {"k_mesh": "3×3×3, through Γ", "spin": "It was run without spin.", "outcome": "It gives no free carriers.", "undoped_gap_eV": 2.006, "gap_change_eV": 0.083, "conduction_edge": {"shift_eV": 0.081, "weight_kept_percent": 97, "on_the_dopant_percent": 0.3}, "valence_edge": {"shift_eV": -0.002, "weight_kept_percent": 99, "on_the_dopant_percent": 0.1}, "gap_between_the_cell's_filled_and_empty_bands_at_the_k_points_run_eV": 2.048, "conduction_band_at_the_level_that_one_electron_for_each_dopant_would_reach": {"slope_over_the_undoped_band's": 0.97, "with_only_the_seven_nearest_put_down_to_the_array": 0.96, "with_the_array's_own_slowing": 0.95, "weight_kept_percent": 95, "on_the_dopant_percent": 2.0, "mostly_in_its_shell": "d", "on_the_replaced_atom_when_undoped_percent": 1.3}, "scattering_potential_for_electrons_eV_ang3": 57.0, "dopant's_own_levels": [{"shell": "d", "lies": "in the conduction band", "mean_eV": 3.49, "range_eV": [3.27, 3.82], "filled_percent": 0, "on_the_dopant_percent": 71}], "energies_looked_at_eV": [-1.2, 5.6]}, "TASK, a meta-GGA made for band gaps": {"k_mesh": "3×3×3, through Γ", "spin": "It was run without spin.", "outcome": "It gives no free carriers.", "undoped_gap_eV": 2.894, "gap_change_eV": 0.084, "conduction_edge": {"shift_eV": 0.081, "weight_kept_percent": 98, "on_the_dopant_percent": 0.4}, "valence_edge": {"shift_eV": -0.003, "weight_kept_percent": 99, "on_the_dopant_percent": 0.1}, "gap_between_the_cell's_filled_and_empty_bands_at_the_k_points_run_eV": 2.939, "conduction_band_at_the_level_that_one_electron_for_each_dopant_would_reach": {"slope_over_the_undoped_band's": 0.84, "with_only_the_seven_nearest_put_down_to_the_array": 0.83, "with_the_array's_own_slowing": 0.8, "weight_kept_percent": 66, "on_the_dopant_percent": 25.0, "mostly_in_its_shell": "d", "on_the_replaced_atom_when_undoped_percent": 1.5}, "dopant's_own_levels": [{"shell": "d", "lies": "in the conduction band", "mean_eV": 3.86, "range_eV": [3.7, 3.98], "filled_percent": 0, "on_the_dopant_percent": 85}, {"shell": "d", "lies": "in the conduction band", "mean_eV": 6.06, "range_eV": [5.87, 6.37], "filled_percent": 0, "on_the_dopant_percent": 42}], "energies_looked_at_eV": [-1.1, 6.5]}, "LAK, a meta-GGA made for gaps and bonding": {"k_mesh": "3×3×3, through Γ", "spin": "It was run without spin.", "outcome": "It gives no free carriers.", "undoped_gap_eV": 2.267, "gap_change_eV": 0.079, "conduction_edge": {"shift_eV": 0.077, "weight_kept_percent": 98, "on_the_dopant_percent": 0.3}, "valence_edge": {"shift_eV": -0.002, "weight_kept_percent": 99, "on_the_dopant_percent": 0.1}, "gap_between_the_cell's_filled_and_empty_bands_at_the_k_points_run_eV": 2.304, "conduction_band_at_the_level_that_one_electron_for_each_dopant_would_reach": {"slope_over_the_undoped_band's": 0.96, "with_only_the_seven_nearest_put_down_to_the_array": 0.96, "with_the_array's_own_slowing": 0.94, "weight_kept_percent": 94, "on_the_dopant_percent": 2.7, "mostly_in_its_shell": "d", "on_the_replaced_atom_when_undoped_percent": 1.4}, "scattering_potential_for_electrons_eV_ang3": 56.0, "dopant's_own_levels": [{"shell": "d", "lies": "in the conduction band", "mean_eV": 3.65, "range_eV": [3.48, 3.78], "filled_percent": 0, "on_the_dopant_percent": 77}, {"shell": "d", "lies": "in the conduction band", "mean_eV": 5.72, "range_eV": [5.52, 6.05], "filled_percent": 0, "on_the_dopant_percent": 36}], "energies_looked_at_eV": [-1.2, 5.8]}, "no_result": {"HSE06": "It wasn't run in this cell."}, "agreement": "The methods agree on the number of free carriers. At the undoped lattice the gap widens in r²SCAN, TASK and LAK."}, "run_times": ["PBEsol relaxation of a doped cell in VASP, 6 runs (56 atoms): 224 to 760 s each on 8 vCPUs (AMD EPYC, Intel Xeon).", "r²SCAN relaxation of a doped cell in VASP, 3 runs (56 to 112 atoms): 577 to 6,107 s each on 32 vCPUs (AMD EPYC).", "r²SCAN bands of the doped cell in VASP (112 atoms): 1,986 s on 32 vCPUs (Intel Xeon).", "r²SCAN bands of the undoped cell in VASP (112 atoms): 1,622 s on 32 vCPUs (AMD EPYC).", "TASK bands of the doped cell in VASP (112 atoms): 6,267 s on 32 vCPUs (AMD EPYC).", "TASK bands of the undoped cell in VASP (112 atoms): 1,733 s on 32 vCPUs (Intel Xeon).", "LAK bands of the doped cell in VASP (112 atoms): 3,041 s on 32 vCPUs (AMD EPYC).", "LAK bands of the undoped cell in VASP (112 atoms): 1,839 s on 32 vCPUs (AMD EPYC).", "r²SCAN stress of the doped cell in VASP (112 atoms): 2,813 s on 32 vCPUs (AMD EPYC).", "r²SCAN stress of the undoped cell in VASP (112 atoms): 1,840 s on 32 vCPUs (Intel Xeon)."]}